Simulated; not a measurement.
{"formula": "Tl3Sc3HfS8", "space_group": "R-3m", "property": "electric field gradients and quadrupole couplings", "method": {"name": "r²SCAN", "program": "dft", "known_error": "In our tests on 74 crystals, 83 quadrupole couplings of various elements lay typically 10% from the measured ones, and within 25% four times in five, though small ones can be far off."}, "notes": ["The gradients are for atoms at rest. Vzz is the tensor's principal value of largest size. A coupling is the size of eQVzz/h, for the isotope's tabulated quadrupole moment Q (Stone, IAEA, INDC(NDS)-0833, 2021). A site's number counts its element's sites in the structure's order.", "Spin–orbit coupling is left out, which can move the gradients at and beside Tl and Hf. In our tests it moved some heavy elements' by next to nothing, and Bi's in Bi₂Se₃ by over half.", "We haven't compared a gradient at Tl with measurement, so the known error doesn't cover it."], "caution": "The crystal's structure or ground state is in some doubt; see the notes after the results.", "structure": {"cell": {"a": 7.492, "c": 22.659}, "sites": [["Tl", "9d", 0.5, 0, 0.5], ["Sc", "9e", 0.5, 0, 0], ["Hf", "3a", 0, 0, 0], ["S", "6c", 0, 0, 0.271], ["S", "18h", 0.1644, 0.8356, 0.0626]], "relaxed_in": "r²SCAN", "starting_structure": "a calculated one from the Alexandria database"}, "values": {"sites": {"Tl": {"Vzz_1e21_V_per_m2": -10.0, "asymmetry": 0.02}, "Sc": {"Vzz_1e21_V_per_m2": -0.48, "asymmetry": 0.66, "Vzz_axis": "towards a neighbouring S", "isotope": "45Sc", "quadrupole_coupling_size_MHz": 2.58, "highest_NQR_line_MHz": 0.527}, "Hf": {"Vzz_1e21_V_per_m2": 1.32, "asymmetry": 0.0, "isotope": "177Hf", "quadrupole_coupling_size_MHz": 107, "highest_NQR_line_MHz": 23.0}, "S1": {"Vzz_1e21_V_per_m2": 1.42, "asymmetry": 0.0, "isotope": "33S", "quadrupole_coupling_size_MHz": 2.39, "highest_NQR_line_MHz": 1.19}, "S2": {"Vzz_1e21_V_per_m2": 1.3, "asymmetry": 0.64, "isotope": "33S", "quadrupole_coupling_size_MHz": 2.18, "highest_NQR_line_MHz": 1.16}}}, "ground_state": {"method": "r²SCAN", "program": "dft", "energy_above_hull_meV_per_atom": 0, "magnetic_order": "none"}, "notes_on_the_results": {"notes": ["The remaining notes are on the crystal's structure and ground state.", "Without spin–orbit coupling, a narrow gap in r²SCAN of a compound of Sb, Te, Hg or Tl can be too wide as well as too narrow."]}, "run_times": {"this_property": ["r²SCAN single point with electric field gradients (15 atoms, 100 k-points): 10 s on 4 vCPUs (AMD EPYC)."]}}